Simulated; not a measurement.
{"formula": "KBa2Bi2O7", "space_group": "I4mm", "property": "orbital make-up of the electronic states", "method": {"name": "r²SCAN, with Löwdin's projections of the states", "program": "our DFT code", "known_error": "In our tests on 61 crystals, our DFT code and VASP agreed within 0.05 eV on a centre and 1 point on a share nine times in ten, but another choice of orbitals often changes a share by 10 to 60% of itself, and typically moves a centre by 0.1 eV, or by 0.3 for an early metal's d and 0.7 for a metal's p."}, "notes": ["Our DFT code projects the states on free atoms' orbitals, made orthogonal by Löwdin's method, and our own script averages over energy, so counts and shares are approximate.", "A shell's centre is the mean energy of the middle 80% of its filled states, over all its element's atoms, and its marks are the means around their 10% and 90% points. Its count includes its share of the bonds, so a formally empty shell has one too.", "What a shell has below the lowest energy that is counted, as in the 2s bands of N, O and F, is left out, so its count can be short.", "Densities of states are of both spins, and are converged to about 5%, except beside narrow peaks and in dips. Those at the Fermi level are averaged over about 0.1 eV, so beside a steep edge they take in its tail.", "The empty d shell of K isn't projected on, though those of Ca, Sr and Ba are. So the other atoms' figures take in part of that weight, and can read up to about a fifth higher than they would beside one of those three.", "The rest of the states lies in shells that aren't named, such as most elements' outer s, or in no orbital, as between the atoms. Most metals' empty p shells aren't projected on, so their neighbours' counts and shares take in part of that weight.", "The empty d shell of Ba is projected on for the shares, and not for the counts.", "The d shell of Ba is wide enough to take in part of the neighbours' states, so its weight at the Fermi level can be too high.", "These states are calculated without spin–orbit coupling, which would split Ba 5p and Bi 6p."], "caution": "The crystal's structure or ground state is in some doubt; see the notes after the results.", "structure": {"cell": {"a": 4.296, "c": 21.992}, "sites": [["K", "2a", 0, 0, 0], ["Ba", "2a", 0, 0, 0.1821], ["Ba", "2a", 0, 0, 0.3767], ["Bi", "2a", 0, 0, 0.5836], ["Bi", "2a", 0, 0, 0.7843], ["O", "2a", 0, 0, 0.49], ["O", "2a", 0, 0, 0.6875], ["O", "2a", 0, 0, 0.879], ["O", "4b", 0, 0.5, 0.0957], ["O", "4b", 0, 0.5, 0.2834]], "relaxed_in": "r²SCAN", "starting_structure": "a calculated one from the Materials Project"}, "values": {"filled_shells": {"K 3p": {"electrons_per_atom": 6.0, "centre_eV": -13.48, "lower_mark_eV": -13.5, "upper_mark_eV": -13.4}, "Ba 5p": {"electrons_per_atom": 5.9, "centre_eV": -12.38, "lower_mark_eV": -12.6, "upper_mark_eV": -11.8}, "Bi 6s": {"electrons_per_atom": 1.2, "centre_eV": -9.64, "lower_mark_eV": -11.7, "upper_mark_eV": -2.9}, "Bi 6p": {"electrons_per_atom": 1.1, "centre_eV": -5.24, "lower_mark_eV": -7.3, "upper_mark_eV": -3.2}, "O 2p": {"electrons_per_atom": 5.1, "centre_eV": -3.18, "lower_mark_eV": -5.8, "upper_mark_eV": -2.2}}, "states_at_the_fermi_level_per_eV_per_atom": 0.11, "mean_states_per_eV_per_atom_in_ranges_from_the_fermi_level": {"−1.5 to 0 eV": 0.043, "−0.3 to 0 eV": 0.066, "0 to 0.3 eV": 0.12, "0 to 1.5 eV": 0.12}, "shares_at_the_fermi_level_percent": {"O 2p": 62, "Bi 6s": 25, "Bi 6p": 4, "Ba 5d": 1, "the rest": 8}, "states_at_the_fermi_level_per_eV_per_atom_of_its_element": {"Ba 5d": 0.008, "Bi 6s": 0.16, "Bi 6p": 0.024, "O 2p": 0.11}}, "ground_state": {"method": "r²SCAN", "program": "our DFT code", "energy_above_hull_meV_per_atom": 1, "magnetic_order": "none"}, "notes_on_the_results": {"notes": ["Energies are from the Fermi level, and states are counted down to −12 eV, or −17 for K 3p, Ba 5p and Bi 6s. A shell may have gaps between its marks, so its centre is a mean and needn't be a level. Weight in a distant band can pull a mark far out, and the centre too.", "Within 1.5 eV of the Fermi level the density of states, per eV and atom and averaged over about 0.1 eV, is highest (0.15) at +0.65 eV. Within 1.5 eV of the Fermi level it is lowest (0.036) at −0.90 eV.", "The remaining notes are on the crystal's structure and ground state.", "By the formula's charges, its Bi has a partly filled s shell, so in the real crystal those ions may split into two valences and open a gap. In our tests BaBiO₃, SrBiO₃ and BiO₂ were metals with one Bi site, but had gaps in lower forms with two."]}, "run_times": {"this_property": ["Our DFT code, r²SCAN single point with density of states, 2 runs (12 atoms, 9×9×9 k-mesh, 16×16×16 k-mesh for the density of states): 88 s to 4.3 min each on 16 vCPUs (Intel Xeon).", "Of these, the runs added for the analysis of the shells (methods run: r²SCAN) used 23 vCPU-minutes.", "Of these, the runs added for the analysis of the Fermi level (methods run: r²SCAN) used 69 vCPU-minutes.", "A calculation may also rest on runs that weren't added for it."]}}